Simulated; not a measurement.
{"property": "formation energy and charge levels of a defect in a 2D semiconductor or insulator", "host": "monolayer MoTe₂ (2H)", "formula": "MoTe2", "defect": "Si on a site of Te", "symbol": "Si_Te", "series": ["Atoms on a site of Te, in monolayer MoTe₂, with what is put in changing", "Monolayers with Si on the site of an anion, with the host changing"], "method": "Plane-wave PAW DFT in our DFT code, on a free-standing monolayer that repeats only in its plane, with no symmetry and no vibrations. r²SCAN+rVV10 made 70 rough relaxations in a cell of 36 sites at one k-point, from different sites, remade bonds, random moves and net spins, and from the lowest neutral shapes among 120 relaxations in the learned potential PET-MAD and in another. r²SCAN+rVV10 relaxed the lowest few at each charge in the main cell of 108 sites at Γ, and HSE06, which has no dispersion here, relaxed the lowest few of those, and each charge's shape at the next. r²SCAN+rVV10 also tried HSE06's lowest. rev-vdW-DF2 relaxed only r²SCAN+rVV10's lowest, or failing that HSE06's. Each of these three functionals has its own lattice, which is held. Forces were brought under 0.025 eV/Å. The charges from −2 to +2 were tried. The screened hybrid is a single point on HSE06's structure. It is r²SCAN with a share of exact exchange that follows the sheet's calculated screening, from 5% at short range to 100% at long range. Spin–orbit coupling is only in the values that name it, which are single points with any moment along the normal. Each listed charge's lowest state in the main cell was tested by our DFT code's search for lower electronic states. A charged cell is corrected to a lone defect by our own form of the dielectric-slab correction (after Komsa and others, Phys. Rev. X 4, 031044), with r²SCAN+rVV10's static polarisabilities and the far atoms' potentials. VASP 6.6.1 repeated r²SCAN+rVV10's structures as single points.", "lab_check_and_known_error": "This kind missed its lab check for levels, sites and ionisation energies, and passed it for the type of doping. The levels were measured by tunnelling in Mo and W dichalcogenides on substrates, while these sheets are free, and are themselves uncertain by 0.1 to 0.35 eV. With spin–orbit shifts added, HSE06's one-electron levels missed 21 measured depths by 0.30 eV on average (14% of the gap, against a mark of 10%), mostly by being shallower, and ordered 87% of clearly different pairs rightly. Its charge transition levels missed 12 by 0.29 eV (15%), the screened hybrid's by 0.27 (14%), and both ordered only 55% rightly. HSE06 had the measured type of doping in 24 of 26 cases, and the site, shape or spin in 10 of 14, some of them measured on thicker crystals, and two hosts' ionisation energies missed by 3% on average. Before doubtful measurements were set aside those were 25 of 29, 10 of 15 and, for three hosts, 6%. No formation energy was checked against a measurement. In r²SCAN+rVV10, and mostly in Mo and W dichalcogenides, a cell about twice as large moved formation energies and levels by 0.02 eV on average (under 1% of the mean energy or gap), though a shallow carrier's can move by 0.2. In that functional VASP repeated 49 formation energies to 0.02 eV on average (0.7% of their mean size), and 99 levels to under 0.01 eV (0.3% of the gap). In 59 cases from across this kind, a search with three times the starts found an HSE06 state that was over 0.1 eV lower (4% of a typical gap) at 10 of 195 charges, by up to 0.85 eV, though at none in a Mo or W dichalcogenide.", "definitions": "A defect counts as named while its guests stay near their sites and no other atom leaves its own by most of a bond. Other defects of the same atoms, such as swaps, weren't searched in full. Charge transition levels are thermodynamic, between the lowest shapes and spins found at each charge, and include the weakly screened energy of charging a sheet in vacuum. Of the band gaps, only the screened hybrid's and G₀W₀'s have that energy too, so a level just beyond another method's edge (a negative depth) can be inside a free sheet's gap. The screened hybrid's depths can be a few tenths of an eV too large, as its gap is mostly wider than G₀W₀'s and lacks spin–orbit coupling. A substrate or a dielectric would narrow the gap, and make donors and acceptors shallower. A carrier spreads over the cell if its mean weight on the outer half of the atoms is over 60% of that on all. A charge that is only such a carrier isn't counted, and a method that doesn't hold a charge has no value for its levels. A defect that is positive at mid-gap acts as a donor, and one that is negative as an acceptor, while a neutral one may still be a deep trap. There two charges are given where a level lies within 0.1 eV, and a neutral defect's spread carrier counts as given up. The screening length is 2π times the in-plane polarisability. One-electron levels are Kohn–Sham eigenvalues above that method's valence band, aligned by the far atoms with no charge correction. They're among the ten bands on either side of the last filled one, less those that spread over the cell. Without spin or spin–orbit coupling each holds two electrons. HSE06's solid reservoirs have r²SCAN+rVV10's cells, which are scaled to its own minimum unless they hold layers, chains or molecules. In a limit that is rich in one of the host's elements, the monolayer sets the other's, and no further compound is considered. A method in which the monolayer is unstable against its elements has no such limits. Heights count from the bent sheet, and nearest atoms are in Å from the defect's middle, with z along the normal. Moments are Hirshfeld's. A small v is a vacancy.", "notes": ["At the charge +2, r²SCAN+rVV10 didn't hold a further hole at the defect.", "In HSE06 the level to the charge -2 lies well inside the conduction band, and isn't listed.", "In the screened hybrid the charge +1 is stable over less than 0.15 eV, which is within the method's error."], "host_values": {"lattice_constants_Å": {"HSE06": [3.512], "r²SCAN+rVV10": [3.54], "rev-vdW-DF2": [3.538]}, "bonds_in_HSE06_Å": {"Mo–Te": [2.7]}, "band_gap_eV": {"HSE06": 1.57, "screened hybrid": 1.9, "r²SCAN+rVV10": 1.17, "rev-vdW-DF2": 1.11, "r²SCAN+rVV10 with spin–orbit coupling": 1.04, "G₀W₀ from r²SCAN, on HSE06's structure": 1.67}, "valence_band_from_the_vacuum_eV": {"HSE06": -5.22, "screened hybrid": -5.4, "r²SCAN+rVV10": -5.08, "rev-vdW-DF2": -5.08, "r²SCAN+rVV10 with spin–orbit coupling": -4.95}, "static_screening_length_in_r²SCAN+rVV10_Å": 67.6, "carriers_trapped_by_the_perfect_sheet": {"about": "In the same cells and methods, the sheet with no defect was searched for a pair of holes or of electrons that traps itself, from joined atoms and broken bonds, and in HSE06 for a single carrier, from a few distortions. A positive depth means that they are lower trapped than in the band, and a negative one that the state is metastable. No barrier to trapping was calculated, and none of this was checked against a measurement.", "states": [{"carriers": "an electron", "structure_in_HSE06": "No bond is made or broken. The largest moment is 0.78 μB, on Mo.", "transition": "(0/-1)", "below_the_conduction_band_eV": {"HSE06": -0.06, "screened hybrid": 0.02}}, {"carriers": "two electrons", "structure_in_HSE06": "No bond is made or broken. The largest moment is 0.80 μB, on Mo.", "transition": "(0/-2)", "below_the_conduction_band_eV": {"HSE06": -0.33, "screened hybrid": -0.24}}]}, "formation_energy_eV_per_formula_unit": {"HSE06": -1.0, "r²SCAN+rVV10": -0.66, "rev-vdW-DF2": -0.53}}, "formation_energy_when_neutral_eV": {"from diamond-structure Si and solid Te (P3_121)": {"HSE06": 1.57, "r²SCAN+rVV10": 1.58, "rev-vdW-DF2": 1.44, "r²SCAN+rVV10 in VASP": 1.58}, "on the two limits": "They are lower bounds, since a guest's own compounds with the host's elements may form first, which can raise them by several eV.", "Mo-rich, with Si from diamond-structure Si": {"HSE06": 1.07, "r²SCAN+rVV10": 1.24, "rev-vdW-DF2": 1.18}, "Te-rich, with Si from diamond-structure Si": {"HSE06": 1.57, "r²SCAN+rVV10": 1.58, "rev-vdW-DF2": 1.44}}, "charge_with_the_Fermi_level_at_mid_gap": {"HSE06": "0", "screened hybrid": "0", "r²SCAN+rVV10": "0", "rev-vdW-DF2": "0"}, "charges_stable_within_the_gap": {"HSE06": [0, -1], "screened hybrid": [1, 0, -1]}, "charge_transition_levels": [{"transition": "(+1/0)", "caution": "Some of these results are doubtful; see the notes after them.", "from_the_vacuum_eV": {"HSE06": -5.37, "screened hybrid": -5.3}, "above_the_valence_band_eV": {"HSE06": -0.15, "screened hybrid": 0.1}, "below_the_conduction_band_eV": {"HSE06": 1.72, "screened hybrid": 1.81}, "notes_on_the_results": {"caution": ["The defect overlaps its images, so this value depends on the cell's size."]}}, {"transition": "(0/-1)", "from_the_vacuum_eV": {"HSE06": -3.87, "screened hybrid": -3.92, "r²SCAN+rVV10": -3.93, "rev-vdW-DF2": -3.95, "r²SCAN+rVV10 with spin–orbit coupling": -3.92, "r²SCAN+rVV10 in VASP": -3.94}, "above_the_valence_band_eV": {"HSE06": 1.35, "screened hybrid": 1.48, "r²SCAN+rVV10": 1.15, "rev-vdW-DF2": 1.13, "r²SCAN+rVV10 with spin–orbit coupling": 1.03}, "below_the_conduction_band_eV": {"HSE06": 0.22, "screened hybrid": 0.42, "r²SCAN+rVV10": 0.03, "rev-vdW-DF2": -0.02, "r²SCAN+rVV10 with spin–orbit coupling": 0.01}}], "agreement_of_the_methods": "HSE06, r²SCAN+rVV10 and rev-vdW-DF2 agree on the sign of the formation energy from the elements, and span 0.14 eV, or 9% of the largest. HSE06, screened hybrid, r²SCAN+rVV10 and rev-vdW-DF2 agree on its charge at mid-gap. From the vacuum, the 2 functionals' (+1/0) levels span 0.07 eV, or 4% of HSE06's gap. From the vacuum, the 4 functionals' (0/-1) levels span 0.08 eV, or 5% of HSE06's gap.", "states": [{"charge": 1, "method": "HSE06", "net_spin_μB": 1, "structure": "One Si lies 0.86 Å inwards from a site of Te, with 3 Mo at 2.42 Å and 1 Te at 2.64 Å.", "largest_moments_μB": ["Mo 0.14", "Mo 0.14", "Mo 0.14", "Mo 0.13", "Mo 0.12", "Mo 0.06", "Mo 0.06"], "Bader_charges_e": ["Si +0.20"], "one_electron_levels_in_the_gap_eV": {"HSE06": ["1.46: up, empty, 80% on Mo, 19% on Te", "0.24: down, empty, 71% on Mo, 28% on Te"]}, "charge_correction_eV": 0.64, "nearest_atoms": ["Si 0.00 0.00 0.88", "Mo 0.01 -2.22 -0.10", "Mo 1.92 1.10 -0.11", "Mo -1.92 1.11 -0.11", "Te 0.01 0.00 -1.76", "Te -1.73 3.01 1.77", "Te -3.47 0.00 1.77", "Te 1.75 3.01 1.76", "Te 1.75 -3.02 1.77", "Te 3.49 0.00 1.77", "Te -1.74 -3.02 1.76", "Mo 3.45 -1.99 -0.05", "Mo -0.01 3.99 -0.05", "Mo -3.46 -1.99 -0.05"]}, {"charge": 0, "method": "HSE06", "net_spin_μB": 0, "structure": "One Si lies 0.85 Å inwards from a site of Te, with 3 Mo at 2.42 Å and 1 Te at 2.64 Å.", "Bader_charges_e": ["Si +0.22"], "one_electron_levels_in_the_gap_eV": {"HSE06": [], "r²SCAN+rVV10 with spin–orbit coupling": []}, "nearest_atoms": ["Si 0.00 0.00 0.89", "Mo 0.00 -2.21 -0.10", "Mo -1.91 1.10 -0.10", "Mo 1.91 1.10 -0.10", "Te 0.00 0.00 -1.76", "Te -3.49 0.00 1.77", "Te -1.74 3.02 1.77", "Te 3.48 0.00 1.77", "Te 1.74 3.02 1.77", "Te -1.74 -3.02 1.77", "Te 1.74 -3.02 1.77", "Mo 3.45 -1.99 -0.05", "Mo -3.45 -1.99 -0.05", "Mo 0.00 3.98 -0.05"]}, {"charge": -1, "method": "HSE06", "net_spin_μB": 1, "structure": "One Si lies 0.44 Å inwards from a site of Te, with 3 Mo at 2.47 Å.", "largest_moments_μB": ["Si 0.50", "Mo 0.07", "Mo 0.07", "Mo 0.07"], "Bader_charges_e": ["Si +0.04"], "one_electron_levels_in_the_gap_eV": {"HSE06": ["0.38: up, filled, 39% on Si, 37% on Mo, 24% on Te"], "r²SCAN+rVV10 with spin–orbit coupling": ["0.30: filled"]}, "charge_correction_eV": 0.65, "nearest_atoms": ["Si 0.00 0.00 1.29", "Mo 0.00 -2.03 -0.11", "Mo -1.76 1.02 -0.11", "Mo 1.76 1.02 -0.11", "Te 0.00 0.00 -1.90", "Te -1.72 2.99 1.73", "Te 1.73 -2.99 1.73", "Te 3.45 0.00 1.73", "Te 1.72 2.99 1.73", "Te -1.73 -2.99 1.73", "Te -3.45 0.00 1.73"], "next_states_found": [{"higher_by_eV": {"HSE06": 0.09}, "net_spin_μB": 1, "structure": "One Si lies 0.89 Å inwards and 0.09 Å sideways from a site of Te, with 3 Mo at 2.43 (×2) and 2.45 Å and 1 Te at 2.59 Å. Its moments are opposed (a broken-symmetry state), so this isn't a true gap between multiplets."}]}], "lowest_neutral_shapes_of_the_search": [{"method": "r²SCAN+rVV10, roughly, in the small cell", "above_the_lowest_eV": 0.0, "net_spin_μB": 0, "structure": "One Si lies 0.85 Å inwards from a site of Te, with 3 Mo at 2.43 Å and 1 Te at 2.64 Å."}, {"method": "r²SCAN+rVV10, roughly, in the small cell", "above_the_lowest_eV": 2.35, "net_spin_μB": 0, "structure": "One Mo lies 0.14 Å from the sheet's middle plane, in a hollow, with 2 Mo at 2.66 Å, 6 Te at 2.70 (×4), 2.92 and 2.95 Å and 1 Si at 2.99 Å. One Si lies 1.33 Å inwards and 0.56 Å sideways from a site of Te, with 3 Mo at 2.52 (×2) and 2.99 Å and 1 Te at 2.55 Å. A site of Mo is empty, and around it Te–Te is 3.63 (×2), 3.70 (×2), 3.74 and 4.01 Å, against 3.54 and 3.59 Å in the perfect sheet. Those two sites are 2.72 Å apart."}], "run_times": ["r²SCAN+rVV10 single point in our DFT code (36 atoms): 14 s on 4 vCPUs (AMD EPYC).", "r²SCAN+rVV10 rough relaxations of the search, up to eight in turn, in our DFT code, 16 runs (36 atoms): 39 to 2,103 s each on 4 vCPUs (AMD EPYC, Intel Xeon).", "relaxations with a learned potential, and not DFT (36 atoms): 4 s on one shared H100.", "relaxations with the learned potential PET-MAD, and not DFT (36 atoms): 42 s on 16 vCPUs (Intel Xeon).", "r²SCAN+rVV10 single point in our DFT code, 5 runs (108 atoms): 43 to 199 s each on 16 vCPUs (AMD EPYC, Intel Xeon).", "r²SCAN+rVV10 relaxation in our DFT code, 7 runs (108 atoms): 105 to 386 s each on 16 vCPUs (AMD EPYC, Intel Xeon).", "HSE06 single point in our DFT code (108 atoms): 14 s on one H100.", "HSE06 relaxation in our DFT code, 2 runs (108 atoms): 17 to 47 s each on one H100.", "HSE06 relaxation in our DFT code, 4 runs (108 atoms): 14 to 31 s each on one H200.", "HSE06 relaxation in our DFT code, 3 runs (108 atoms): 221 to 938 s each on 16 vCPUs (AMD EPYC, AMD EPYC 9755, Intel Xeon).", "HSE06 search for a lower electronic state in our DFT code (108 atoms): 53 s on one H100.", "screened hybrid single point in our DFT code (108 atoms): 31 s on one H200.", "screened hybrid single point with a search for a lower electronic state in our DFT code, 2 runs (108 atoms): 62 to 162 s each on one H100.", "rev-vdW-DF2 single point in our DFT code (108 atoms): 26 s on 16 vCPUs (AMD EPYC).", "rev-vdW-DF2 relaxation with a search for a lower electronic state in our DFT code, 4 runs (108 atoms): 74 to 526 s each on 16 vCPUs (AMD EPYC, Intel Xeon).", "HSE06 search for a lower electronic state in our DFT code (108 atoms): 65 s on one H200.", "r²SCAN+rVV10 search for a lower electronic state in our DFT code, 3 runs (108 atoms): 341 to 890 s each on 16 vCPUs (AMD EPYC).", "screened hybrid single point with a search for a lower electronic state in our DFT code (108 atoms): 51 s on one H200.", "r²SCAN+rVV10 spin–orbit single point in our DFT code (108 atoms): 15 s on one H200.", "r²SCAN+rVV10 spin–orbit single point with a search for a lower electronic state in our DFT code, 2 runs (108 atoms): 21 to 40 s each on one H200.", "HSE06 search for a lower electronic state in our DFT code, 2 runs (108 atoms): 3,697 to 6,645 s each on 16 vCPUs (Intel Xeon).", "screened hybrid single point with a search for a lower electronic state in our DFT code (108 atoms): 5,529 s on 32 vCPUs (Intel Xeon).", "HSE06 search for a lower electronic state in our DFT code, in which at least one calculation stopped for want of memory (108 atoms): 4,536 s on 16 vCPUs (Intel Xeon).", "HSE06 search for a lower electronic state in our DFT code (108 atoms): 2,501 s on 60 vCPUs (Intel Xeon).", "r²SCAN+rVV10 spin–orbit single point with a search for a lower electronic state in our DFT code (108 atoms): 26 s on one H100."]}